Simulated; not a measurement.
{"formula": "Li2SrNbF8", "space_group": "I-4", "property": "electric field gradients and quadrupole couplings", "method": {"name": "r²SCAN", "program": "dft", "known_error": "In our tests on 74 crystals, none a known magnet or with a U, 83 quadrupole couplings lay typically 10% from the measured ones, but small ones can be far off, and in four salts with nearly degenerate d orbitals Fe's Mössbauer splittings were mostly 1.6 to 3 times too large."}, "notes": ["The gradients are for atoms at rest. Vzz is the tensor's principal value of largest size. A coupling is the size of eQVzz/h, for the isotope's tabulated quadrupole moment Q (Stone, IAEA, INDC(NDS)-0833, 2021). A site's number counts its element's sites in the structure's order.", "The gradients are those of the magnetic state, whose order, uneven filling of the orbitals or slight distortion can give a site a gradient or an asymmetry that the structure's symmetry forbids. Where it makes a site's atoms differ, the largest is given. An NQR line leaves out the hyperfine field of that order, which would split it.", "The remaining notes are on the crystal's structure and ground state.", "r²SCAN can choose the wrong magnetic order, or give one to a crystal that really has none."], "caution": "The crystal's structure or ground state is in some doubt; see the notes after the results.", "structure": {"cell": {"a": 5.17, "c": 10.755}, "sites": [["Li", "2a", 0, 0, 0], ["Li", "2c", 0, 0.5, 0.25], ["Sr", "2b", 0, 0, 0.5], ["Nb", "2d", 0, 0.5, 0.75], ["F", "8g", 0.1261, 0.2906, 0.9064], ["F", "8g", 0.1864, 0.785, 0.3161]], "relaxed_in": "r²SCAN", "starting_structure": "a calculated one from the Open Quantum Materials Database"}, "values": {"sites": {"Li1": {"Vzz_1e21_V_per_m2": 0.0}, "Li2": {"Vzz_1e21_V_per_m2": 0.24, "asymmetry": 0.0, "isotope": "7Li", "quadrupole_coupling_size_MHz": 0.228, "highest_NQR_line_MHz": 0.114}, "Sr": {"Vzz_1e21_V_per_m2": -4.99, "asymmetry": 0.0, "isotope": "87Sr", "quadrupole_coupling_size_MHz": 36.8, "highest_NQR_line_MHz": 6.13}, "Nb": {"Vzz_1e21_V_per_m2": 15.0, "asymmetry": 0.0, "Vzz_axis": "along c", "isotope": "93Nb", "quadrupole_coupling_size_MHz": 116, "highest_NQR_line_MHz": 19.3}, "F1": {"Vzz_1e21_V_per_m2": 8.43, "asymmetry": 0.17}, "F2": {"Vzz_1e21_V_per_m2": 8.61, "asymmetry": 0.36}}}, "ground_state": {"method": "r²SCAN", "program": "dft", "energy_above_hull_meV_per_atom": 6, "magnetic_order": "ferromagnetic", "kind_of_order_is_decided_in_this_method": false}, "notes_on_the_results": {"notes": ["By Löwdin's projections, Nb's d orbitals hold 2.85 electrons, and dxy + dx²−y² − (dxz + dyz)/2 − dz² is +0.70, with z along the axis of Vzz. These counts move charge from anions to cations, so they compare only between sites with like neighbours, and to about 0.03 electron. A positive imbalance makes Vzz more positive, but uneven p orbitals, which aren't counted, often outweigh it.", "At Li1, Vzz is under 0.005 in size, and is counted as zero.", "The remaining notes are on the crystal's structure and ground state.", "The magnetic order is undecided, since the lowest states are too close to rank with confidence.", "The gap depends on the order: in r²SCAN and on the same k-points, another state, with opposed spins and no net moment, has a gap that is 0.09 eV wider.", "Without a U, the gap in r²SCAN of a compound with moments on an open d shell can be several times too narrow."]}, "run_times": {"this_property": ["r²SCAN single point with electric field gradients (12 atoms, 256 k-points, spin-polarised): 41 s on 4 vCPUs (Intel Xeon).", "r²SCAN single point (12 atoms, 256 k-points, spin-polarised): 54 s on 4 vCPUs (Intel Xeon).", "Together these used 6.3 vCPU-minutes."]}}